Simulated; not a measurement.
{"formula": "NaI", "space_group": "Fm-3m", "property": "the electronic and static permittivities, Born charges and optical vibrations at Γ", "method": {"name": "the dielectric response, starting from the crystal as relaxed in r²SCAN0", "program": "our DFT code", "run_in": "r²SCAN0", "as_run": ["Our DFT code calculated the response to a field and the vibrations at Γ by perturbation theory in r²SCAN0, for the relaxed crystal."], "by_quantity": ["birefringence: r²SCAN0, of the electrons alone, at long wavelengths; in size", "refractive index: r²SCAN0, of the electrons alone, at long wavelengths"], "in_general": "Perturbation theory gives the electronic permittivity and, except in most magnets, the Born charges. Where it can't take the ground state's functional, another stands in. Harmonic vibrations give the ions' part. Against measurements, r²SCAN's electronic permittivity was typically 5% off (HSE06's 2%), at worst 31% high or 66% low, and the top frequency 3%. Across 120 crystals, r²SCAN's static permittivity was typically 4% off below 20, and 21% above. Our DFT code gives the electrons' response and force constants. A repeat uses VASP. Our own scripts take slopes where runs give only forces or Berry phases, impose symmetry and sum rules, find the modes, and apply Gonze and Lee's formulas."}, "notes": ["Our DFT code calculated the response to a field and the vibrations at Γ by perturbation theory in r²SCAN0, for the relaxed crystal."], "values": {"electronic_permittivity": 3.05, "static_permittivity": 7.0, "refractive_index": 1.746, "birefringence": 0, "lowest_optical_vibration_at_Γ_in_cm⁻¹": 115, "highest_vibration_at_Γ_without_the_longitudinal_shift_in_cm⁻¹": 115, "highest_vibration_at_Γ_with_the_longitudinal_shift_in_cm⁻¹": 174}, "structure": {"cell": {"a": 6.454}, "sites": [["Na", "4a", 0, 0, 0], ["I", "4b", 0.5, 0.5, 0.5]], "relaxed_in": "r²SCAN0", "starting_structure": "a measured one from the Crystallography Open Database"}, "notes_on_the_results": {"notes": ["Electronic permittivity ε∞, with the ions held: 3.05. Well below the gap and above the vibrations, the mean gives a refractive index of 1.746.", "Born charges in e, as means over directions: Na +1.17, I −1.17.", "Static permittivity, with the ions free and the cell held: 6.96. The ions' part comes from the vibration at 115 cm⁻¹, whose kinetic energy is 85% Na and 15% I.", "Optical vibrations at Γ, without the longitudinal shift, in cm⁻¹: 115* (×3). Those marked * are infrared-active. With the field that a long polar wave brings, the highest frequency in any direction is 174 cm⁻¹."]}, "run_times": {"this_calculation": ["Our DFT code, r²SCAN0 DFPT Γ-point phonons with their ground state (2 atoms, 5×5×5 k-mesh): 22 s on 16 vCPUs (Intel Xeon).", "Our DFT code, r²SCAN0 single point (2 atoms, 4×4×4 k-mesh): 12 s on 16 vCPUs (Intel Xeon).", "Our DFT code, r²SCAN0 DFPT permittivity and Born charges with their ground state, 2 runs (2 atoms): 24 s (4×4×4 k-mesh) and 97 s (5×5×5 k-mesh) on 16 vCPUs (Intel Xeon).", "Together these used 41 vCPU-minutes."]}}